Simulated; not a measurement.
{"material": "amorphous Zr₂Al₂O₇", "defect": "interstitial H", "method": "These results are calculated by density functional theory, in the hybrid HSE06 unless a key names another functional. The film is modelled by 6 periodic cells, with no surface, which were chosen from 8 for a low energy and a wide gap. First the learned potential PET-MAD-S 1.6 quenched them from the melt at about 60 K/ps, with springs to keep hot anions from pairing. r²SCAN then aged each by keeping whichever of over 100 local disturbances lowered it, and r²SCAN+rVV10 relaxed it to zero stress. Plain r²SCAN then relaxed its atoms once more. Each site is a random hollow of a cell. The film only relaxes about the defect, and isn't melted or annealed with it, so an impurity that was there during growth may be bonded otherwise. The search can move the defect by a bond or more, and to another place at each charge. Our plane-wave PAW DFT code relaxed each charge at fixed volume and spin, first in r²SCAN (500 eV) from distorted starts and from the neighbouring charges' structures, and then in HSE06 (450 eV) from the best of those, at Γ. Spin–orbit coupling and zero-point motion are left out. Charged cells have Kumagai and Oba's correction, and vertical levels that of Gake et al., both in our own code, with the film's dielectric constants from perturbation theory in r²SCAN, at Γ in one to three of its cells.", "known_error": "In our tests, mostly on vacancies, H and main-group guests in oxides and nitrides, a site's thermodynamic level in HSE06 moved by 0.05 eV in VASP at the same structures (root mean square), by 0.2 in a cell four times as large, and by 0.2 with 60% more starts, which moved a mean of six sites by 0.1. Most hardly moved, and a few by 1 eV or more. Those starts moved HSE06's vertical levels by 0.4 eV, and formation energies in both HSE06 and r²SCAN by 0.2, apart from two sites in Si₃N₄. Where we compared them, HSE06's gaps of such cells lay from about 1.5 eV under measured ones (SiO₂ and AlN) to about 1 over (Nb₂O₅), so whether a level near an edge is in a real film's gap isn't settled.", "check_against_measurements": "In HSE06, eleven vertical levels in amorphous oxides were 0.9 eV from measured absorption, photoemission and detrapping energies (root mean square), which misses our bar of 0.6, though an absorption also has the attraction that these leave out. The error in a change was 1.2 eV, against 2.1 for predicting none. HSE06's thermodynamic levels in two silicate glasses failed against redox potentials in melts: under 80% of pairs were in order, and changes were worse than predicting none. A melt compensates each charge and these cells don't, and the errors follow the defect's charge, by about 1 eV for each unit.", "definitions": "A level is the Fermi level at which two relaxed charges are equal in energy, whatever barrier lies between them. A vertical level keeps the atoms of its first charge, and has no attraction between electron and hole. Each method's edges are its own highest filled and lowest empty levels of the same cell with nothing added. They can be tail states, and they and the film's own traps can lie on the miscoordinated atoms that a fast quench leaves. U is the level at which a charge gains an electron less that at which it loses one. It is given only at sites where every carrier is on or beside the defect, so its mean needn't be the difference of the mean levels. A carrier counts as spread if under about half of it lies in a sphere of 15 atoms' volume. So small a cell can't hold a shallow, hydrogen-like state. A state with no unpaired electron is spin-restricted. Each method has its own state of each charge, which is the lowest that it found, except that one with a spread carrier has to be 0.7 eV lower to count, and one with a carrier trapped elsewhere 0.5 eV. Charges that weren't tried can be lower, as the film itself can trap further carriers. A bond is any contact within 0.45 Å of the covalent radii's sum that no third atom bridges at over 80°. Formation energies have the Fermi level at the method's own valence edge, and exchange atoms with H₂ molecules. They leave out what the glass itself gained, where undoing the defect shows a gain. An atom's spin or share is that in its Voronoi cell.", "charges_tried": ["+1", "0", "−1"], "site": "4 of 6", "place_angstrom": [2.76, 10.49, 7.03], "the_host_cells_atoms_by_number_of_bonds_in_r2scan": {"Al": {"4": 10, "5": 8, "6": 2}, "O": {"2": 2, "3": 54, "4": 13, "5": 1}, "Zr": {"5": 1, "6": 8, "7": 10, "8": 1}}, "structure_before_relaxing_made_from_the_r2scan_host": {"lattice_angstrom": [[10.825, 0.363, -0.146], [0.36, 10.8, 0.11], [-0.147, 0.114, 10.931]], "positions_angstrom": {"Al1": [8.62, 1.6, 8.9], "Al2": [7.58, 10.21, 0.3], "Al3": [9.9, 3.07, 6.56], "Al4": [7.28, 7.01, 9.49], "Al5": [2.55, 7.29, 1.94], "Al6": [4.23, 2.61, 1.33], "Al7": [7.4, 5.77, 1.21], "Al8": [0.47, 0.32, 7.69], "Al9": [0.63, 0.97, 4.49], "Al10": [3.41, 1.1, 4.15], "Al11": [5.43, 6.5, 3.53], "Al12": [4.3, 4.5, 7.26], "Al13": [2.96, 9.18, 3.81], "Al14": [6.0, 3.12, 3.83], "Al15": [-0.04, 1.85, 0.77], "Al16": [7.26, 8.46, 2.86], "Al17": [5.66, 9.37, 5.38], "Al18": [8.4, 4.58, 8.65], "Al19": [2.14, 2.72, 6.81], "Al20": [8.94, 8.15, 7.1], "O21": [10.21, 2.54, 4.97], "O22": [6.53, 9.32, 1.5], "O23": [3.67, 8.76, 9.24], "O24": [0.43, 10.71, 1.55], "O25": [4.21, 10.71, 0.08], "O26": [4.81, 0.51, 8.17], "O27": [4.79, 2.16, 4.75], "O28": [2.15, 1.82, 5.27], "O29": [8.53, 4.0, 7.0], "O30": [3.69, 6.69, 3.3], "O31": [4.61, 6.11, 6.29], "O32": [0.76, 6.1, 5.64], "O33": [2.18, 10.78, 3.63], "O34": [6.29, 4.76, 0.22], "O35": [-0.23, 4.74, 3.29], "O36": [3.4, 4.2, 1.33], "O37": [8.05, 9.9, 3.7], "O38": [4.32, 10.17, 4.61], "O39": [8.63, 4.89, 4.64], "O40": [10.26, 11.22, 3.91], "O41": [4.17, 5.38, 8.77], "O42": [3.5, 7.03, 0.4], "O43": [6.34, 9.62, 10.0], "O44": [1.32, 6.0, 1.52], "O45": [7.97, 8.26, 8.53], "O46": [9.11, 2.29, 1.45], "O47": [7.23, 1.41, 7.67], "O48": [8.36, 7.0, 5.92], "O49": [5.66, 8.69, 7.03], "O50": [9.15, 9.68, 1.04], "O51": [2.59, 8.17, 5.22], "O52": [3.8, 2.76, 7.63], "O53": [1.46, 5.86, 9.66], "O54": [1.82, 1.6, 0.18], "O55": [6.36, 6.85, 2.08], "O56": [3.65, 8.99, 2.11], "O57": [10.57, 7.65, 7.48], "O58": [10.7, 8.15, 10.39], "O59": [1.82, 1.35, 8.07], "O60": [0.53, 3.49, 7.22], "O61": [8.59, 10.71, 9.57], "O62": [8.31, 6.47, 10.85], "O63": [1.35, 8.34, 2.83], "O64": [5.57, 7.18, 9.95], "O65": [4.28, 2.88, 10.47], "O66": [8.04, 4.44, 2.07], "O67": [5.87, 3.84, 6.74], "O68": [10.41, 8.63, 4.76], "O69": [6.79, 1.08, 0.3], "O70": [8.05, 3.19, 9.64], "O71": [8.78, 9.86, 6.69], "O72": [3.44, 1.49, 2.39], "O73": [2.33, 7.25, 7.62], "O74": [7.53, 2.31, 4.31], "O75": [1.0, 10.54, 6.13], "O76": [5.95, 4.93, 4.22], "O77": [0.12, 3.72, 0.63], "O78": [2.59, 4.58, 6.71], "O79": [10.08, 1.5, 10.01], "O80": [9.78, 1.59, 7.48], "O81": [2.48, 4.45, 4.0], "O82": [8.9, 7.62, 2.83], "O83": [6.11, 8.03, 4.27], "O84": [0.55, 2.24, 2.78], "O85": [1.88, 9.37, 0.04], "O86": [9.94, 5.39, 8.88], "O87": [7.17, 5.76, 8.25], "O88": [0.75, 9.53, 8.53], "O89": [5.77, 2.88, 2.13], "O90": [6.55, 10.82, 5.9], "Zr91": [4.49, 7.41, 8.03], "Zr92": [0.79, 5.48, 7.75], "Zr93": [1.76, 7.99, 9.61], "Zr94": [8.18, 0.37, 4.97], "Zr95": [7.35, 2.85, 0.66], "Zr96": [2.52, 10.81, 1.46], "Zr97": [4.41, 5.19, -0.19], "Zr98": [9.41, 3.4, 3.21], "Zr99": [10.46, 10.26, 10.58], "Zr100": [5.48, 1.82, 6.74], "Zr101": [9.79, 6.57, 4.32], "Zr102": [1.53, 4.06, 2.33], "Zr103": [7.21, 5.27, 6.0], "Zr104": [2.76, 5.99, 5.14], "Zr105": [10.26, 9.55, 2.82], "Zr106": [10.56, 6.12, 10.76], "Zr107": [4.77, 8.91, 11.19], "Zr108": [3.39, 1.39, 9.45], "Zr109": [0.95, 8.51, 6.37], "Zr110": [7.04, 10.16, 8.16], "H111": [2.76, 10.49, 7.03]}}, "gap_in_hse06_ev": 5.17, "gap_in_r2scan_ev": 4.0, "levels": [{"charges": "+1/0", "above_valence_edge_in_hse06_ev": 4.23, "below_conduction_edge_in_hse06_ev": 0.94, "above_valence_edge_in_r2scan_ev": 3.36, "notes_on_hse06": ["Here a carrier lies mainly on the film's atoms beyond the defect's first neighbours at charge 0, in a trap that the film has anyway or that the defect made."]}, {"charges": "0/−1", "above_valence_edge_in_hse06_ev": 2.98, "below_conduction_edge_in_hse06_ev": 2.19, "above_valence_edge_in_r2scan_ev": 2.25, "notes_on_hse06": ["Here a carrier lies mainly on the film's atoms beyond the defect's first neighbours at charge 0, in a trap that the film has anyway or that the defect made."]}, {"charges": "+1/−1", "above_valence_edge_in_hse06_ev": 3.61, "below_conduction_edge_in_hse06_ev": 1.57, "above_valence_edge_in_r2scan_ev": 2.8}], "vertical_levels": [{"from_charge": "−1", "to_charge": "0", "above_valence_edge_in_hse06_ev": -0.02, "below_conduction_edge_in_hse06_ev": 5.19, "notes_on_hse06": ["Here it lies within the valence band."]}], "states_in_hse06": [{"charge": "+1", "unpaired_electrons": 0, "carriers": "on or beside the defect", "lowest_of_the_charges_tried_at_fermi_levels": "below 3.61 eV", "formation_energy_in_hse06_ev": -3.18, "formation_energy_in_r2scan_ev": -2.36, "correction_included_in_hse06_ev": 0.13, "bonds_of_the_added_H": "O at 0.97 Å", "unpaired_electrons_tried_in_either_method": [0], "starts": {"HSE06": 1, "r²SCAN": 21}, "largest_force_ev_per_angstrom": 0.03, "relaxed_positions_of_atoms_that_moved_over_0.15_angstrom": {"O26": [4.59, 0.35, 8.09], "O47": [7.05, 1.4, 7.84], "Zr108": [3.17, 1.51, 9.6], "H111": [4.45, 10.33, 8.09]}}, {"charge": "0", "unpaired_electrons": 1, "carriers": "some trapped elsewhere in the film", "formation_energy_in_hse06_ev": 1.05, "formation_energy_in_r2scan_ev": 1.0, "bonds_of_the_added_H": "O at 0.99 Å", "atoms_with_most_spin": [{"atom": "Zr91", "spin": 0.33, "from_the_added_atom_angstrom": 2.6, "bonds": "O at 2.08, O at 2.13, O at 2.15, O at 2.15, O at 2.15, O at 2.23 Å"}, {"atom": "Zr93", "spin": 0.22, "from_the_added_atom_angstrom": 3.0, "bonds": "O at 2.04, O at 2.10, O at 2.18, O at 2.20, O at 2.20, O at 2.21, O at 2.32 Å"}, {"atom": "Zr97", "spin": 0.1, "from_the_added_atom_angstrom": 4.8, "bonds": "O at 1.96, O at 1.99, O at 2.10, O at 2.18, O at 2.33, O at 2.52 Å"}], "other_minima": [{"uncorrected_energy_over_this_in_hse06_ev": 0.71, "unpaired_electrons": 1, "carriers": "on or beside the defect"}, {"uncorrected_energy_over_this_in_hse06_ev": 1.64, "unpaired_electrons": 1, "carriers": "on or beside the defect"}], "unpaired_electrons_tried_in_either_method": [1], "starts": {"HSE06": 3, "r²SCAN": 27}, "largest_force_ev_per_angstrom": 0.027, "relaxed_positions_of_atoms_that_moved_over_0.15_angstrom": {"O23": [3.76, 8.99, 9.12], "O41": [4.27, 5.27, 8.72], "Zr91": [4.43, 7.27, 8.02], "H111": [4.12, 9.81, 8.69]}}, {"charge": "−1", "unpaired_electrons": 0, "lowest_of_the_charges_tried_at_fermi_levels": "above 3.61 eV", "formation_energy_in_hse06_ev": 4.04, "formation_energy_in_r2scan_ev": 3.25, "correction_included_in_hse06_ev": 0.07, "bonds_of_the_added_H": "Zr at 1.92, Zr at 2.15 Å", "unpaired_electrons_tried_in_either_method": [0], "starts": {"HSE06": 1, "r²SCAN": 17}, "largest_force_ev_per_angstrom": 0.013, "relaxed_positions_of_atoms_that_moved_over_0.15_angstrom": {"Al12": [4.24, 4.66, 7.34], "Al17": [6.02, 9.63, 5.09], "O21": [10.05, 2.41, 4.97], "O23": [3.86, 8.52, 9.13], "O31": [4.44, 6.23, 6.26], "O34": [6.33, 4.59, 0.2], "O37": [7.55, 9.93, 4.0], "O38": [4.43, 10.26, 4.56], "O40": [10.14, 11.13, 3.8], "O47": [7.15, 1.5, 7.88], "O49": [5.8, 8.93, 6.78], "O55": [6.49, 6.76, 2.2], "O57": [10.45, 7.65, 7.34], "O64": [5.8, 7.08, 10.5], "O67": [5.8, 3.97, 6.81], "O73": [2.11, 7.24, 7.61], "O75": [0.79, 10.6, 6.11], "O82": [8.94, 7.8, 2.91], "O90": [6.59, 11.12, 5.98], "Zr91": [4.04, 8.1, 7.2], "Zr93": [1.92, 7.91, 9.65], "Zr100": [5.45, 1.96, 6.84], "Zr105": [10.41, 9.47, 2.76], "H111": [2.76, 9.53, 7.08]}}]}